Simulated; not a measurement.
{"formula": "As2O5", "space_group": "P4_12_12", "property": "point defect", "of": {"defect": "interstitial Li"}, "method": {"name": "HSE06 supercell at one k-point, with the atoms held where r²SCAN left them after a search in PBEsol, and corrected for its size", "program": "VASP 6.6.1, with our DFT code for the band gap and the permittivities, and pydefect 0.10.1 for the correction"}, "notes": ["Charges from +1 to −1 were calculated, in a supercell of 84 atoms whose images lie 9.8 Å apart. There, at one mean-value k-point, away from Γ, VASP relaxed eight defect structures with PBEsol, and then, with r²SCAN, the best at each charge that the defect held. A relaxation stops, often at its first step in the second functional, once it is predicted to gain under 4 meV more in the first or 8 meV in the second, and that gain is counted. One that runs out of steps may have up to 50 meV left. The size correction (after Kumagai and Oba) uses a static permittivity of 8.1 to 10.7 by axis.", "Only its likeliest places were calculated, so a lower one may have been missed. Only the nearest neighbours are listed, so longer bonds may be left out.", "The remaining notes are on the crystal's structure and ground state.", "A measured crystal that otherwise matches it is reported with a distortion to a lower symmetry, which the calculated one lacks.", "The gap in r²SCAN is typically 20 to 30% too narrow, by our tests."], "caution": "Some of these results are doubtful; see the notes after them.", "structure": {"cell": {"a": 8.609, "c": 4.634}, "sites": [["As", "4a", 0.0978, 0.0978, 0], ["As", "4a", 0.7159, 0.7159, 0], ["O", "4a", 0.4444, 0.4444, 0], ["O", "8b", 0.0244, 0.7552, 0.6742], ["O", "8b", 0.1554, 0.264, 0.7692]], "relaxed_in": "r²SCAN", "starting_structure": "a measured one from the Crystallography Open Database"}, "values": {"host_band_gap_eV": 3.69, "stable_charges": [1, 0], "further_charges_may_be_stable": true, "transition_levels": [{"charges": "+1/0", "above_valence_band_eV": null, "below_conduction_band_eV": null}]}, "ground_state": {"method": "r²SCAN", "program": "our DFT code", "energy_above_hull_meV_per_atom": 0, "magnetic_order": "none"}, "notes_on_the_results": {"notes": ["VASP then ran HSE06 on two of the defect's structures and on the perfect cell, with the atoms held. Those are the states that were stable in r²SCAN or might become so, and the hybrid hasn't tested any other charge. The valence-band top is the perfect cell's highest level, moved by r²SCAN's step from its k-point to the true top, and the gap of 3.7 eV is HSE06's by our DFT code.", "As the Fermi level rises through the gap, the defect's charge goes from +1 to 0. (+1/0) isn't settled: at a charge of 0, the search for a trapped electron found only one that has at most a quarter of its orbital on any one atom, and whose depth this method can't give. It isn't known whether the defect can turn negative.", "Counting from the valence-band top, the study from r²SCAN's energies, in the same gap, has (+1/0) not settled.", "At a charge of +1, it has 4 O at 2.06 to 2.19 Å.", "In HSE06 some of the charge is in a band at a charge of 0, so that state is left out.", "These further numbers aren't settled. A state at a charge of 0 isn't counted, since some of the charge is in a band. If it is counted, then by HSE06's own states, at +1 and 0, (+1/0) lies 0.14 eV inside the conduction band. The energy of an electron in a wide orbital depends on the cell. At its one k-point, the perfect crystal's lowest empty level lies 0.46 eV above the conduction-band bottom, and the electron gains up to 0.13 eV by exchange with itself.", "HSE06 often makes so wide a gap too narrow, by a few tenths of an eV or, in the widest, by over 2 eV, so levels may lie further from one edge or both than is given, and one just inside the true gap may be missed."], "on_the_method": {"known_error": "This sort of defect wasn't checked systematically, but donors' levels deeper than 0.1 eV were 0.3 eV from measured ones on average, and anion vacancies' 0.5 eV."}}, "run_times": {"this_property": ["Our DFT code, r²SCAN single point (28 atoms, 24 k-points): 13 s on 4 vCPUs (AMD EPYC).", "Our DFT code, HSE06 single point (28 atoms, 45 k-points): 75 s on 16 vCPUs (AMD EPYC).", "Our DFT code, r²SCAN single point with band energies (28 atoms, 64 k-points, bands at 4 k-points): 26 s on 4 vCPUs (AMD EPYC).", "Our DFT code, r²SCAN DFPT Γ-point phonons, permittivity and Born charges with their ground state (28 atoms, 54 k-points, further k-points of its own for the field's response): 1.9 min on 16 vCPUs (AMD EPYC).", "pydefect, finite-size charge corrections, 16 runs: 2 to 3 s each on 4 vCPUs, summing to 43 s.", "Its runs, timed or not, include those on the perfect crystal, and the semilocal search for the defect's structures."]}}